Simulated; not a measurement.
{"property": "binding of a point defect to a dislocation", "host": "Si", "host_structure": "diamond-cubic", "dislocation": "90° Shockley partial", "burgers_vector": "1/6⟨112⟩, 2.22 Å long", "line": "⟨110⟩", "glide_plane": "{111}", "form": "glide set, with the single-period reconstruction, which in r²SCAN lies 0.06 eV/Å above the lowest form found", "defect": "Cu in place of Si", "series": ["Substitutes for Si, and its vacancy, at the 90° Shockley partial (single period) in Si, by defect", "Cu in place of Si at the dislocations of Si, by dislocation", "Substitutional Cu at the 90° Shockley partial (single period) in diamond-cubic elements, by host"], "definition": "The defect's energy in the perfect crystal less that at its best place found at the core, each over the same cell without it, so that a positive value means attraction. The defect is defined by the atoms added and removed, and may take any shape. The main value has the Fermi level at the middle of each method's own gap, and on each side the charge that HSE06 makes stable there, among those found. The cores' own bands keep their filling.", "cell": "A periodic cell of 576 atoms, 15.4 Å long along the line, has two straight dislocations of opposite sign, joined by a ribbon of intrinsic stacking fault. Each lies 19 Å from the nearest other, and the cell was strained to cancel its mean stress, except along the line. One dislocation takes the defect.", "method": "Plane-wave PAW DFT in our DFT code, at 0 K, with no vibrations or spin–orbit coupling. Every run has a cutoff of 330 eV (the middle of its fade, and below the program's default for many elements) and Gaussian smearing of 0.01 eV. r²SCAN relaxed the structures, at its own lattice. The values in HSE06 and a dielectric-dependent r²SCAN hybrid (8.5% exact exchange, which is 1/ε∞ in r²SCAN) are single points on those. Each supercell's energy follows our DFT code's search for lower electronic states, magnetic ones included. The reference is a perfect supercell of 576 atoms with the same length along the line. Forces are under 0.02 eV/Å, at the k-point (¼, ¼, ¼). Charged cells have Kumagai and Oba's correction, with r²SCAN's static permittivity (a mean of 11.7), and the two cells are aligned by the potential at the atoms farthest from the cores. A charge counts only where our own test finds its carriers bound to the defect, and not spread through the cell or along a core. A carrier that only a hybrid's own relaxation would trap is missed.", "search": "At the core the learned potential PET-MAD made 64 relaxations, from unlike sites and from random leaps. At each charge of the main search another learned potential relaxed 44 starts. DFT relaxed 18 structures: the lowest of those and some sites picked for their strain or bonding, and at other charges its own lowest and some with a bond opened. The perfect crystal was searched likewise, with 8 in DFT.", "known_errors": "This kind of calculation missed its small check against measurements. In Si, r²SCAN binds neutral O 44% and neutral B 90% more strongly than measured, and neutral Au 53% more weakly, though measurements average over sites. A weaker check of sites, mostly against images of nitride alloys, passed with 9 of 10: in eight cases in GaN, AlN and diamond (four from one experiment) r²SCAN puts the solute on the observed side of the core, as its size alone would, and in GaN it picks the dislocation that gathers more Al, but not the one that gathers more Mg. Binding energies in other hosts, and the charge levels, are unchecked. In 15 repeats, a cell with 1.8 times the atoms changed r²SCAN's binding by 0.025 eV (3%) on average, and by up to 0.08 eV (20%) for a charged dopant in GaAs. In 5, a longer line changed it by 0.016 eV (1%) on average. In 29 random cases, two searches from different seeds, one twice as wide and neither with exchanges of atoms, gave main values within 0.05 eV in 25. For a vacancy and an interstitial in SiC they differed by 0.6 and 0.7 eV (19 and 66%). In 6 cases the energy at some charge differed by over 0.1 eV, so the other charges and the levels are less sure. On 67 bindings in 14 semiconductors, r²SCAN in VASP differed by 0.024 eV (2%) on average, and at most by 0.18 eV (43%), for Cu in InP. That leaves out five in which VASP ended in another spin state, and those in which it gave no value. In 58 tests of r²SCAN, PBEsol and RPBE on small cells, these settings gave forces within 0.5% of those at 600 eV with the default cores.", "doubts": ["Some of these results are doubtful; see the notes after them."], "charge": {"at_the_core": -1, "in_the_perfect_crystal": -1}, "binding_energy_eV": {"r²SCAN": 1.58, "HSE06": 1.74, "dielectric-dependent r²SCAN hybrid": 1.66}, "agreement": "All find attraction. They span 0.16 eV, or 10% of their mean size.", "by_charge": {"+3": {"r²SCAN at the core": "leaves holes in a band", "r²SCAN in the perfect crystal": "leaves holes in a band"}, "+1": {"r²SCAN at the core": "4 Si at 2.30–2.38 Å, 0.0 μB", "r²SCAN in the perfect crystal": "4 Si at 2.31–2.32 Å, 0.0 μB", "binding_eV": {"r²SCAN": 1.54, "HSE06": 1.79}}, "0": {"r²SCAN at the core": "4 Si at 2.29–2.37 Å, 1.0 μB", "r²SCAN in the perfect crystal": "4 Si at 2.30–2.31 Å, 1.0 μB", "binding_eV": {"r²SCAN": 1.57, "HSE06": 1.81}}, "−1": {"r²SCAN at the core": "4 Si at 2.27–2.34 Å, 0.0 μB", "r²SCAN in the perfect crystal": "4 Si at 2.28 Å, 0.0 μB", "binding_eV": {"r²SCAN": 1.58, "HSE06": 1.74}}, "−2": {"r²SCAN at the core": "not calculated", "r²SCAN in the perfect crystal": "4 Si at 2.26–2.27 Å, 1.0 μB"}, "−3": {"r²SCAN at the core": "not calculated", "r²SCAN in the perfect crystal": "4 Si at 2.24 Å, 0.0 μB, and metastable, as freeing carriers to a band gains 0.31 eV"}}, "charge_levels": {"about": "Transitions between the charges that count, in eV above the perfect crystal's valence edge, so with no shallow, hydrogen-like ones. HSE06 has only the charges that r²SCAN makes stable, or nearly so, in or near its gap, at the core or in the crystal. The core's are given only within the window in which the clean core stays neutral, as judged by the clean array's bands and by opening a bond to trap two carriers.", "r²SCAN": {"crystal's_gap": 0.77, "in_the_perfect_crystal": {"+1/0": 0.09, "0/−1": 0.3, "−1/−2": 0.74}, "window": [0.08, 0.59], "at_the_core": {"0/−1": 0.3}, "binding_eV_with_the_Fermi_level_at_the_window's_ends": [1.56, 1.58]}, "HSE06": {"crystal's_gap": 1.15, "in_the_perfect_crystal": {"+1/0": 0.17, "0/−1": 0.45, "−1/−2": 0.97}, "window": [0.1, 0.98], "at_the_core": {"+1/0": 0.15, "0/−1": 0.52}, "binding_eV_with_the_Fermi_level_at_the_window's_ends": [1.79, 1.72]}}, "by_place": {"about": "r²SCAN's binding at each unlike place that it relaxed, with the charge −1 there and in the perfect crystal.", "columns": ["x from the core's middle (Å)", "y", "the clean site's volume (% over the crystal's)", "nearest atoms", "binding (eV)"], "rows": [[1.2, -0.5, -1.2, "4 Si at 2.27–2.34 Å", 1.58], [-0.9, -0.5, 0.0, "4 Si at 2.28–2.34 Å", 1.46], [-0.8, 0.5, 1.1, "4 Si at 2.25–2.30 Å", 1.31], [1.1, 0.5, 0.8, "4 Si at 2.24–2.32 Å", 1.23], [0.5, 3.5, 6.3, "4 Si at 2.33–2.36 Å", 0.45], [-0.5, -3.7, -6.1, "4 Si at 2.23–2.25 Å", 0.43], [-8.3, 9.9, 0.0, "4 Si at 2.28 Å", 0.12, "between the dislocations"]]}, "structures_in_r²SCAN": {"about": "Of the main states. Atoms are given in Å from the guest, with z along the line, and at the core y normal to {111}. The crystal's nearest neighbours are 2.36 Å apart. A Löwdin charge depends on its basis, and suits only a comparison of the two places.", "clean_core": {"period_ang": 3.85, "in_7.70_ang_of_line": {"rings_of_3_4_5_or_7_atoms": {"5": 2, "7": 6}, "atoms_without_their_four_usual_neighbours": {}}, "shortest_and_longest_bonds_ang": {"Si–Si": [2.31, 2.45]}, "least_and_greatest_bond_angle_deg": [97, 134]}, "at_the_core": {"ang_from_the_core's_middle": 1.3, "side": "the extra half-plane's (compressed)", "clean_site's_Voronoi_volume_percent_over_the_crystal's": -1.2, "clean_site's_neighbours": {"Si": 4}, "electron's_potential_energy_at_the_clean_site_over_the_far_atoms'_eV": -0.08, "nearest_atoms": "4 Si at 2.27–2.34 Å", "ang_off_its_site": 0.17, "host_atoms_that_moved_over_0.3_bonds": 0, "Lowdin_charge_e": 0.78, "moment_added_to_the_cell_muB": 0.0, "charge_correction_eV": 0.06, "atoms": ["Cu 0.00 0.00 0.00", "Si 0.76 0.95 1.92", "Si 0.46 -2.22 -0.39", "Si 1.18 0.87 -1.80", "Si -1.99 -0.09 1.23", "Si -2.97 0.85 -0.71", "Si -2.10 -0.07 -2.78", "Si 3.14 0.15 1.72", "Si -1.60 -3.20 -0.50", "Si 0.16 -0.04 -3.67", "Si 1.52 -3.02 1.55", "Si 0.67 3.29 1.65", "Si -2.59 -2.35 1.42", "Si 0.74 3.20 -2.22", "Si 3.41 0.17 -2.11", "Si 0.03 -0.01 4.01", "Si -0.49 3.99 -0.34", "Si 1.59 -3.11 -2.22"]}, "in_the_perfect_crystal": {"nearest_atoms": "4 Si at 2.28 Å", "ang_off_its_site": 0.01, "host_atoms_that_moved_over_0.3_bonds": 0, "Lowdin_charge_e": 0.78, "moment_added_to_the_cell_muB": 0.0, "charge_correction_eV": 0.07, "atoms": ["Cu 0.00 0.00 0.00", "Si -0.09 2.28 -0.15", "Si 1.20 -0.68 -1.82", "Si 1.04 -0.90 1.82", "Si -2.18 -0.68 0.14", "Si 1.13 -3.05 -1.88", "Si 3.26 -0.05 1.88", "Si -2.20 -3.05 0.05", "Si 2.15 3.09 -0.05", "Si -1.11 3.09 1.84", "Si -3.29 0.02 -1.84", "Si 0.00 -0.05 3.78", "Si 0.04 0.02 -3.78", "Si 1.13 -3.21 1.98", "Si 3.40 0.00 -1.97", "Si -3.41 0.00 1.98", "Si -1.14 3.21 -1.98"]}}, "notes_on_the_results": {"doubts": ["With the guest replaced by Si again, the dislocation relaxed up to 0.42 eV below the clean cell in r²SCAN. In every method such a fall is taken off the binding of each state whose core has changed in that way, which the main one's hasn't. A state that is only about halfway there is unsure by the whole fall, and a level includes any difference between its two charges' falls."]}, "run_times": ["r²SCAN relaxation of the host alone in the dipole's cell, with a search for lower electronic states, in our DFT code (576 atoms): 340 s on 32 vCPUs (AMD EPYC).", "a search of a defect's sites and shapes, with the learned potential PET-MAD, 2 runs (576 atoms): 173 to 713 s each on 16 vCPUs (AMD EPYC, Intel Xeon).", "r²SCAN relaxation of the defect in the dipole's cell, with a search for lower electronic states, in our DFT code, 18 runs (576 atoms): 38 to 58 s each on one H100.", "relaxations with a learned potential, and not DFT, 10 runs (576 atoms): 3 to 12 s each on one shared H100.", "r²SCAN relaxation of the host after the guest has left, in the dipole's cell, with a search for lower electronic states, in our DFT code, 2 runs (576 atoms): 28 to 32 s each on one H100.", "HSE06 single point of the defect in the dipole's cell, with a search for lower electronic states, in our DFT code, 3 runs (576 atoms): 62 to 67 s each on one H100.", "HSE06 single point of the host alone in the dipole's cell, with a search for lower electronic states, in our DFT code (576 atoms): 47 s on one H200.", "r²SCAN relaxation of carriers that the clean core traps, in the dipole's cell, with a search for lower electronic states, in our DFT code, 2 runs (576 atoms): 328 to 1,663 s each on 32 vCPUs (AMD EPYC).", "dielectric-dependent r²SCAN hybrid single point of the defect in the dipole's cell, with a search for lower electronic states, in our DFT code (576 atoms): 74 s on one H100.", "dielectric-dependent r²SCAN hybrid single point of the host alone in the dipole's cell, with a search for lower electronic states, in our DFT code (576 atoms): 59 s on one H200.", "r²SCAN relaxation of the host alone in the perfect supercell, with a search for lower electronic states, in our DFT code (576 atoms): 321 s on 32 vCPUs (AMD EPYC).", "r²SCAN relaxation of the defect in the perfect supercell, with a search for lower electronic states, in our DFT code, 8 runs (576 atoms): 46 to 87 s each on one H100.", "HSE06 single point of the defect in the perfect supercell, with a search for lower electronic states, in our DFT code, 5 runs (576 atoms): 63 to 137 s each on one H100.", "HSE06 single point of the host alone in the perfect supercell, with a search for lower electronic states, in our DFT code (576 atoms): 47 s on one H100.", "dielectric-dependent r²SCAN hybrid single point of the defect in the perfect supercell, with a search for lower electronic states, in our DFT code (576 atoms): 117 s on one H100.", "dielectric-dependent r²SCAN hybrid single point of the host alone in the perfect supercell, with a search for lower electronic states, in our DFT code (576 atoms): 56 s on one H200."]}